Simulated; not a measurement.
{"formula": "Zr2Co2Ir2ZnIn", "space_group": "P-4m2", "property": "magnetic ground state among collinear orders", "method": {"name": "r²SCAN", "program": "dft", "known_error": "On metals of V to Ni other than oxides and halides in our tests, it told rightly whether a magnet has a net moment or is an antiferromagnet in 82 of 96, made strong magnets' net moments 14% too large on average, and gave moments to 13 of 22 that have no magnetic order. Its competing phases and elements may have used any of our builds. Put on one zero, their energies agreed within 0.13 meV per atom in nine of ten, but about one magnetic run in fifty ended in another state."}, "notes": ["The moments are spins alone, and a site's is that within a sphere whose radius is about 0.4 of its atom's shortest bond.", "The values with spin–orbit coupling rest on a further run, with no atom moved and the spins started along c. All the others leave it out.", "r²SCAN puts the magnetic metals Cr, Fe and Co too low in energy beside many of their compounds, so one that has been made can seem unstable, most of all where that element is among its competing phases.", "Plain r²SCAN's moments in the antiferromagnetic metals that we tested were about right where the measured ones are large, but 1 to 2 μB too high where those are about 2 μB or less. Plain r²SCAN also gives moments, small or large, to many metals that have no magnetic order."], "caution": "Some of these results are doubtful; see the notes after them.", "values": {"magnetic_order": "antiferromagnetic", "kind_of_order_is_decided_in_this_method": true, "net_moment_μB_per_formula_unit": 0.0, "site_moments_μB": {"Co": [1.46, -1.46], "Ir": [0.14, -0.14]}, "with_spin_orbit": {"sizes_of_spin_moments_μB": {"Co": 1.45}}, "without_it_on_the_same_k_points": {"sizes_of_spin_moments_μB": {"Co": 1.45}}, "list_of_orders": [{"order": "the ground state's order (spins opposed in all of the Co–Co pairs at 4.38 Å, all at 4.56 Å and none at 6.34 Å)", "energy_meV_per_magnetic_atom": -54}, {"order": "spins opposed in half of the Co–Co pairs at 4.38 Å, half at 4.56 Å and none at 6.34 Å", "energy_meV_per_magnetic_atom": -52}, {"order": "spins opposed in half of the Co–Co pairs at 4.38 Å, half at 4.56 Å and all at 6.34 Å", "energy_meV_per_magnetic_atom": -22}, {"order": "spins opposed in all of the Co–Co pairs at 4.38 Å, none at 4.56 Å and all at 6.34 Å", "energy_meV_per_magnetic_atom": -2.3}, {"order": "parallel spins", "energy_meV_per_magnetic_atom": 0}]}, "structure": {"cell": {"a": 4.477, "c": 6.299}, "sites": [["Zr", "1a", 0, 0, 0], ["Zr", "1c", 0.5, 0.5, 0.5], ["Co", "2g", 0, 0.5, 0.2403], ["Ir", "2g", 0, 0.5, 0.7573], ["Zn", "1b", 0.5, 0.5, 0], ["In", "1d", 0, 0, 0.5]], "relaxed_in": "r²SCAN", "starting_structure": "a calculated one from the Open Quantum Materials Database"}, "ground_state": {"method": "r²SCAN", "program": "dft", "energy_above_hull_meV_per_atom": 65}, "notes_on_the_results": {"notes": ["By their coarse meshes of k-points, the list's energies can be several meV off.", "Spins are opposed in all of the Co–Co pairs at 4.38 Å and in none at 4.48 Å. The spins form alternating (001) layers, 3.0 to 3.3 Å apart.", "This is the lowest state found from nine collinear starts. The list's distances and energies, per Co, are from rougher runs with fewer k-points, on the structure relaxed from parallel spins. With the two compared states relaxed and with the full k-points, this state lies 59 meV per Co below parallel spins. The list leaves out further states, from +0.2 up."]}}